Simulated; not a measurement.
{"formula": "MgNiRuGe", "space_group": "F-43m", "property": "optical response and colour of a metal", "method": {"name": "r²SCAN", "program": "dft", "known_error": "In our tests on 21 metals, its reflectance near 633 nm missed the measured one by 4 percentage points in the median, but by 19 to 28 in copper, TiN and AuAl₂, and in an earlier test by 38 in VN."}, "notes": ["The spectrum is that of independent particles, without local fields or spin–orbit coupling. The free electrons' damping isn't calculated, but taken as 0.1 eV. The transitions between bands are smeared by 0.1 eV, and their lifetimes, which would smooth peaks and dips, are left out.", "A reflectance is a flat surface's at normal incidence, and the colour is that of its mirror reflection in daylight. They and ε are means over polarisations. The film is free-standing and has that mean ε, and the sunlight is AM1.5G. The sphere is far smaller than the wavelength, and a value for a range is a mean over photon energy.", "The lowest plasmon is taken as the first energy at which ε₁ rises through zero with an ε₂ under 2, or under 5 if that zero is sharp. The strongest peak of energy loss can lie far higher. Over 8 eV ε₁ often grazes zero, so the plasmon can be many eV wide, and another zero could have counted. Its energy hasn't been tested against measurement."], "values": {"unscreened_plasma_energy_of_free_electrons_eV": 4.52, "lowest_plasmon_eV": 19.35, "interband_onset_eV": null, "reflectance_percent": {"450 nm": 46, "550 nm": 47, "633 nm": 53, "650 nm": 51}, "permittivity_at_633_nm": {"ε1": 0.16, "ε2": 19}, "interband_ε2": {"0.5 eV": 46, "0.75 eV": 34, "1 eV": 27, "1.25 eV": 23, "1.5 eV": 19, "2 eV": 18, "3 eV": 12, "5 eV": 10}, "colour_CIELAB": {"L*": 75, "a*": 4, "b*": 3, "C*": 5}, "sunlight_absorbed_by_an_opaque_piece_percent": 45, "daylight_through_a_10_nm_film_percent": 30, "absorption_of_a_small_sphere_in_water_um2_per_um3": {"400 to 700 nm": 17, "700 to 1350 nm": 6.6}, "mean_interband_ε2_from_800_to_2500_nm": 29}, "structure": {"cell": {"a": 5.946}, "sites": [["Mg", "4a", 0, 0, 0], ["Ni", "4c", 0.25, 0.25, 0.25], ["Ru", "4d", 0.75, 0.75, 0.75], ["Ge", "4b", 0.5, 0.5, 0.5]], "relaxed_in": "r²SCAN", "starting_structure": "a calculated one from the Open Quantum Materials Database"}, "ground_state": {"method": "r²SCAN", "program": "dft", "energy_above_hull_meV_per_atom": 110, "magnetic_order": "none"}, "notes_on_the_results": {"notes": ["The mean ε₁ first rises through zero at 1.69 eV, but with an ε₂ of 17 that is too damped to count as a plasmon. The lowest zero that is sharp, or has little loss, is the plasmon at 19.35 eV.", "Up to 8 eV, the mean ε₂ of the transitions between bands has local peaks of 47 at 0.5 eV, 10 at 5.0 eV and 13 at 7.5 eV. It is already over 1 at 0.3 eV, the lowest energy that is looked at, so no onset is given. A clear window, in which it stays under 1 just above the plasmon, is looked for only where the plasmon lies under 5 eV.", "Between 0.5 and 5 eV, a small sphere of it in water absorbs with its most prominent peak at 3.94 eV, where its cross-section for each volume is 44 μm² per μm³ and ε is 0.66 + 7.3i. The sphere's plasmon needs ε₁ near −3.5 and a small ε₂."]}, "run_times": {"this_property": ["r²SCAN single point with independent-particle optics (4 atoms, 10×10×10 k-mesh, 58 bands, k·p interpolation between the k-points): 18 s on 4 vCPUs (AMD EPYC)."]}}